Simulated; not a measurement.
{"formula": "SrPdPt2", "space_group": "R-3m", "property": "orbital make-up of the electronic states", "method": {"name": "r²SCAN, with Löwdin's projections of the states", "program": "our DFT code", "known_error": "In our tests on 61 crystals, our DFT code and VASP agreed within 0.05 eV on a centre and 1 point on a share nine times in ten, but another choice of orbitals often changes a share by 10 to 60% of itself, and typically moves a centre by 0.1 eV, or by 0.3 for an early metal's d and 0.7 for a metal's p."}, "notes": ["Our DFT code projects the states on free atoms' orbitals, made orthogonal by Löwdin's method, and our own script averages over energy, so counts and shares are approximate.", "A shell's centre is the mean energy of the middle 80% of its filled states, over all its element's atoms, and its marks are the means around their 10% and 90% points. Its count includes its share of the bonds, so a formally empty shell has one too.", "Energies are from the Fermi level, and states are counted down to −12 eV. A shell may have gaps between its marks, so its centre is a mean and needn't be a level. Weight in a distant band can pull a mark far out, and the centre too.", "Densities of states are of both spins, and are converged to about 5%, except beside narrow peaks and in dips. Those at the Fermi level are averaged over about 0.1 eV, so beside a steep edge they take in its tail.", "The rest of the states lies in shells that aren't named, such as most elements' outer s, or in no orbital, as between the atoms. Most metals' empty p shells aren't projected on, so their neighbours' counts and shares take in part of that weight.", "The empty d shell of Sr is projected on for the shares, and not for the counts.", "The d shell of Sr is wide enough to take in part of the neighbours' states, so its weight at the Fermi level can be too high.", "These states are calculated without spin–orbit coupling, which would split Pt 5d."], "structure": {"cell": {"a": 5.454, "c": 26.865}, "sites": [["Sr", "3a", 0, 0, 0], ["Sr", "6c", 0, 0, 0.1407], ["Pd", "3b", 0, 0, 0.5], ["Pd", "6c", 0, 0, 0.3321], ["Pt", "18h", 0.1659, 0.8341, 0.2501]], "relaxed_in": "r²SCAN", "starting_structure": "a calculated one from the Open Quantum Materials Database"}, "values": {"filled_shells": {"Pd 4d": {"electrons_per_atom": 9.4, "centre_eV": -2.66, "lower_mark_eV": -4.6, "upper_mark_eV": -1.0}, "Pt 5d": {"electrons_per_atom": 9.1, "centre_eV": -3.05, "lower_mark_eV": -5.0, "upper_mark_eV": -1.1}}, "states_at_the_fermi_level_per_eV_per_atom": 0.64, "mean_states_per_eV_per_atom_in_ranges_from_the_fermi_level": {"−1.5 to 0 eV": 0.99, "−0.3 to 0 eV": 0.56, "0 to 0.3 eV": 0.6, "0 to 1.5 eV": 0.38}, "shares_at_the_fermi_level_percent": {"Pt 5d": 57, "Pd 4d": 28, "Sr 4d": 4, "the rest": 11}, "states_at_the_fermi_level_per_eV_per_atom_of_its_element": {"Sr 4d": 0.11, "Pd 4d": 0.72, "Pt 5d": 0.73}}, "ground_state": {"method": "r²SCAN", "program": "our DFT code", "energy_above_hull_meV_per_atom": 4, "magnetic_order": "none"}, "notes_on_the_results": {"notes": ["Within 1.5 eV of the Fermi level the density of states, per eV and atom and averaged over about 0.1 eV, is highest (1.91) at the lower end of that range. Within 1.5 eV of the Fermi level it is lowest (0.23) at +1.15 eV."]}, "run_times": {"this_property": ["Our DFT code, r²SCAN single point with density of states, 2 runs (12 atoms, 8×8×8 k-mesh, 14×14×14 k-mesh for the density of states): 47 to 50 s each on 16 vCPUs (AMD EPYC).", "Of these, the runs added for the analysis of the shells (methods run: r²SCAN) used 13 vCPU-minutes.", "Of these, the runs added for the analysis of the Fermi level (methods run: r²SCAN) used 13 vCPU-minutes.", "A calculation may also rest on runs that weren't added for it."]}}